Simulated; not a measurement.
{"formula": "Ba2CeWO6", "space_group": "P-1", "property": "Bader charges", "method": {"name": "r²SCAN+U (U = 1 eV on Ce and 3 eV on W), with Bader's analysis of the density", "program": "our DFT code", "known_error": "In our tests on over 100 crystals, our DFT code's and VASP's mean charges of an element differed by 0.01 e in the median, and by about 0.3 e at most, in perchlorates, where our DFT code's match a calculation with all the electrons."}, "notes": ["A Bader charge is not an oxidation state: in a salt it's usually smaller, and in an alloy it also counts how the atoms share the space.", "Our own script averages the atoms' charges, and gives any maximum of the density on a bond between two like atoms of a non-metal or metalloid to those atoms.", "The values leave out spin–orbit coupling.", "The remaining notes are on the crystal's structure and ground state.", "An order of f orbitals can distort a crystal far more here than it really does.", "The gap in r²SCAN+U may be too narrow, but a U on Mo or W can also open a gap in a crystal that is really a metal.", "The magnetic orders were compared without spin–orbit coupling, which is strong on W, and can change which is lowest.", "r²SCAN+U can choose the wrong magnetic order, or give one to a crystal that really has none."], "caution": "The crystal's structure or ground state is in some doubt; see the notes after the results.", "structure": {"cell": {"a": 6.018, "b": 6.069, "c": 6.091, "alpha": 59.88, "beta": 60, "gamma": 88.98}, "sites": [["Ba", "2i", 0.2452, 0.7405, 0.5077], ["Ce", "1a", 0, 0, 0], ["W", "1e", 0.5, 0.5, 0], ["O", "2i", 0.226, 0.3051, 1.0056], ["O", "2i", 0.2479, 0.3019, 0.4638], ["O", "2i", 0.3389, 0.7828, 0.9515]], "relaxed_in": "r²SCAN+U (U = 1 eV on Ce and 3 eV on W)", "starting_structure": "a calculated one from the Alexandria database"}, "values": {"mean_charges_e": {"Ba": 1.58, "Ce": 2.07, "W": 2.87, "O": -1.35}, "mean_basin_volumes_Å3": {"Ba": 23.5, "Ce": 17.0, "W": 9.6, "O": 14.1}}, "ground_state": {"method": "r²SCAN+U", "program": "our DFT code", "energy_above_hull_meV_per_atom": 21, "magnetic_order": "antiferromagnetic"}, "notes_on_the_results": {"notes": ["The remaining notes are on the crystal's structure and ground state.", "One compound that might be among its lowest competing phases, Ce₁₆O₂₇ (from the Materials Project, space group P1, with 86 atoms in its primitive cell), went uncalculated, so the energy above the hull may be too low.", "The lowest calculated mixture of competing phases rests on the fitted energy of W, with which that metal's compounds are usually off by 0.1 eV for each of its atoms, and seldom by over 0.3. Alloys and other metal-rich compounds of W are left out in r²SCAN+U, and one of them might lower the mixture."]}, "run_times": {"this_property": ["Our DFT code, r²SCAN+U single point with Bader charges (20 atoms, 108 k-points, spin-polarised): 2.4 min on 16 vCPUs (Intel Xeon)."]}}